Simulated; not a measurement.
{"formula": "Sr2Ga3Al", "space_group": "P-6m2", "property": "relaxed structure and formation energy", "method": {"name": "r²SCAN", "program": "dft", "known_error": "On alloys and other crystals with few anions or none in our tests, it missed measured formation enthalpies by 0.05 eV per atom and volumes by 1.5% on average. Its competing phases and elements may have used one too. Put on one zero, their energies agreed within 0.13 meV per atom in nine of ten, but about one magnetic run in fifty ended in another state."}, "notes": ["A learned potential took the relaxation's first steps, and DFT finished it. No distortion of lower symmetry was looked for, except any that an order of spins or orbitals brings, so the crystal may be unstable against one.", "The hull is built from a list of measured and predicted phases of these elements, in the same method. Most of those were relaxed by a learned potential and then loosely by DFT, which in a few left the potential's cell as it was.", "The states at the Fermi level are averaged over about 0.1 eV.", "A label such as Ga1 counts that element's sites, in the structure's order.", "The formation energy is relative to fcc Sr (ferromagnetic in r²SCAN, unlike the real metal; the moments lower that metal by about 8 meV per Sr atom), α-Ga and fcc Al.", "Our list of phases has no other structure of this formula, so none was compared.", "The relaxed crystal is itself among the listed phases, one from the Materials Project."], "structure": {"cell": {"a": 4.351, "c": 9.605}, "sites": [["Sr", "2g", 0, 0, 0.2471], ["Ga", "1c", "1/3", "2/3", 0], ["Ga", "1d", "1/3", "2/3", 0.5], ["Ga", "1e", "2/3", "1/3", 0], ["Al", "1f", "2/3", "1/3", 0.5]], "relaxed_in": "r²SCAN", "before_relaxation": {"source": "a calculated one from the Materials Project", "space_group": "P-6m2", "cell": {"a": 4.339, "c": 9.669}, "sites": [["Sr", "2g", 0, 0, 0.2477], ["Ga", "1c", "1/3", "2/3", 0], ["Ga", "1d", "1/3", "2/3", 0.5], ["Ga", "1e", "2/3", "1/3", 0], ["Al", "1f", "2/3", "1/3", 0.5]]}}, "values": {"formation_energy_eV_per_atom": -0.527, "energy_above_hull_meV_per_atom": 3, "cohesive_energy_eV_per_atom": 3.14, "band_gap_eV": 0.0, "states_at_fermi_level_per_eV_per_atom": 0.41, "unenhanced_sommerfeld_coefficient_mJ_per_K2_per_mol_of_atoms": 0.98, "density_g_per_cm3": 4.34, "volume_Å3_per_atom": 26.25, "magnetic_order": "none", "dimensions_of_bonding": 3, "is_polar": false, "nearest_neighbours_Å": {"Ga–Al": 2.51, "Ga–Ga": 2.51, "Sr–Ga": 3.46}, "neighbours": {"Sr": "9 Ga (6 at 3.46 and 3 at 3.49 Å) and 3 Al at 3.49 Å", "Ga1": "3 Ga at 2.51 Å and 6 Sr at 3.46 Å", "Ga2": "3 Al at 2.51 Å and 6 Sr at 3.49 Å", "Ga3": "3 Ga at 2.51 Å and 6 Sr at 3.46 Å", "Al": "3 Ga at 2.51 Å and 6 Sr at 3.49 Å"}, "lowest_mixture_of_other_formulas": [{"formula": "SrGa2", "space_group": "P6/mmm", "share_of_atoms": 0.5, "formation_energy_eV_per_atom": -0.602, "structure_is_from": "the Materials Project"}, {"formula": "SrGaAl", "space_group": "P-6m2", "share_of_atoms": 0.5, "formation_energy_eV_per_atom": -0.458, "structure_is_from": "the Materials Project"}], "energy_above_that_mixture_meV_per_atom": 3}, "notes_on_the_results": {"notes": ["No moments survive from a start with parallel spins."]}, "run_times": {"relaxation_and_ground_state": ["r²SCAN single point, 4 runs (6 atoms): from 4 s (256 k-points, light settings) to 18 s (256 k-points, spin-polarised, light settings) on 4 vCPUs, summing to 40 s.", "r²SCAN relaxation, 2 runs (6 atoms): 20 s (720 k-points, 4 steps) and 25 s (324 k-points, 5 steps) on 4 vCPUs (Intel Xeon).", "r²SCAN single point with band energies (6 atoms, 324 k-points, bands at 128 k-points): 20 s on 4 vCPUs (Intel Xeon 6975P-C).", "Together these used 7.0 vCPU-minutes."]}}